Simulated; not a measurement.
{"formula": "Zr4SnSe8", "space_group": "R-3m", "property": "orbital make-up of the electronic states", "method": {"name": "r²SCAN+rVV10, with Löwdin's projections of the states", "program": "our DFT code", "known_error": "In our tests on 61 crystals, our DFT code and VASP agreed within 0.05 eV on a centre and 1 point on a share nine times in ten, but another choice of orbitals often changes a share by 10 to 60% of itself, and typically moves a centre by 0.1 eV, or by 0.3 for an early metal's d and 0.7 for a metal's p."}, "notes": ["Our DFT code projects the states on free atoms' orbitals, made orthogonal by Löwdin's method, and our own script averages over energy, so counts and shares are approximate.", "A shell's centre is the mean energy of the middle 80% of its filled states, over all its element's atoms, and its marks are the means around their 10% and 90% points. Its count includes its share of the bonds, so a formally empty shell has one too.", "Energies are from the Fermi level, and states are counted down to −17 eV. A shell may have gaps between its marks, so its centre is a mean and needn't be a level. Weight in a distant band can pull a mark far out, and the centre too.", "Densities of states are of both spins, and are converged to about 5%, except beside narrow peaks and in dips. Those at the Fermi level are averaged over about 0.1 eV, so beside a steep edge they take in its tail.", "The rest of the states lies in shells that aren't named, such as most elements' outer s, or in no orbital, as between the atoms. Most metals' empty p shells aren't projected on, so their neighbours' counts and shares take in part of that weight.", "These states are calculated without spin–orbit coupling, which would split Se 4p and Sn 5p."], "structure": {"cell": {"a": 7.516, "c": 21.001}, "sites": [["Zr", "3a", 0, 0, 0], ["Zr", "9e", 0.5, 0, 0], ["Sn", "3b", 0, 0, 0.5], ["Se", "6c", 0, 0, 0.2577], ["Se", "18h", 0.1649, 0.8351, 0.078]], "relaxed_in": "r²SCAN+rVV10", "starting_structure": "a calculated one from the Alexandria database"}, "values": {"filled_shells": {"Zr 4d": {"electrons_per_atom": 2.8, "centre_eV": null, "lower_mark_eV": null, "upper_mark_eV": -0.6}, "Sn 5s": {"electrons_per_atom": 1.8, "centre_eV": -6.62, "lower_mark_eV": -10.6, "upper_mark_eV": -1.8}, "Sn 5p": {"electrons_per_atom": 1.6, "centre_eV": null, "lower_mark_eV": null, "upper_mark_eV": -3.9}, "Se 4p": {"electrons_per_atom": 4.5, "centre_eV": -3.73, "lower_mark_eV": -5.4, "upper_mark_eV": -2.1}}, "states_at_the_fermi_level_per_eV_per_atom": 0.39, "mean_states_per_eV_per_atom_in_ranges_from_the_fermi_level": {"−1.5 to 0 eV": 0.13, "−0.3 to 0 eV": 0.37, "0 to 0.3 eV": 0.44, "0 to 1.5 eV": 0.65}, "shares_at_the_fermi_level_percent": {"Zr 4d": 76, "Se 4p": 17, "Sn 5p": 1, "Sn 5s": 1, "the rest": 5}, "states_at_the_fermi_level_per_eV_per_atom_of_its_element": {"Zr 4d": 0.96, "Sn 5s": 0.034, "Sn 5p": 0.058, "Se 4p": 0.11}}, "ground_state": {"method": "r²SCAN+rVV10", "program": "our DFT code", "energy_above_hull_meV_per_atom": 72, "magnetic_order": "none"}, "notes_on_the_results": {"notes": ["Part of Zr 4d lies far down, among the s bands, which pull its lower mark down to −9.5 eV, and can pull its centre too, which comes out at −3.68 eV, so neither is given as a value.", "Part of Sn 5p lies far down, among the s bands, which pull its lower mark down to −14.0 eV, and can pull its centre too, which comes out at −6.55 eV, so neither is given as a value.", "Within 1.5 eV of the Fermi level the density of states, per eV and atom and averaged over about 0.1 eV, is highest (0.89) at +0.55 eV. Within 1.5 eV of the Fermi level it is lowest (0.003) at −0.75 eV."]}, "run_times": {"this_property": ["Our DFT code, r²SCAN+rVV10 single point with density of states (13 atoms, 6×6×6 k-mesh, 11×11×11 k-mesh for the density of states): 68 s on 16 vCPUs (Intel Xeon)."]}}